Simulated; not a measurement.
{"formula": "As2Se3", "space_group": "Pnma", "property": "electronic permittivity and Born charges", "method": {"name": "HSE06 perturbation theory, with the ions held, on the structure from r²SCAN+rVV10", "program": "dft", "known_error": "In our tests of HSE06 on 19 crystals without moments, the electronic permittivity was typically 2% from the measured one, and at worst 35% too low."}, "notes": ["Those differ slightly, which adds to the error of any difference between the runs, and can by itself fail a check.", "The structure's stability wasn't tested in HSE06."], "caution": "Some of these results are doubtful; see the notes after them.", "values": {"electronic_permittivity": null, "refractive_index": null, "principal_refractive_indices": null, "birefringence": null, "reflectance_below_the_gap": null, "electronic_polarisability_Å3_per_formula_unit": null, "electronic_permittivity_tensor": null, "born_charges_e": null}, "structure": {"cell": {"a": 11.735, "b": 3.711, "c": 11.447}, "sites": [["As", "4c", 0.0521, 0.25, 0.1738], ["As", "4c", 0.3696, 0.25, 0.9599], ["Se", "4c", 0.0564, 0.25, 0.6239], ["Se", "4c", 0.2081, 0.25, 0.313], ["Se", "4c", 0.3675, 0.25, 0.5557]], "relaxed_in": "r²SCAN+rVV10", "starting_structure": "a calculated one from the Open Quantum Materials Database"}, "ground_state": {"method": "r²SCAN+rVV10", "program": "dft", "energy_above_hull_meV_per_atom": 34, "magnetic_order": "none"}, "notes_on_the_results": {"notes": ["The numbers that follow are only as calculated, and are too unsure to count as results. The response to a field didn't converge with the k-points of our usual mesh, and no finer one was run.", "Electronic permittivity ε∞, with the ions held: 7.44 along a, 16.37 along b and 12.72 along c, with a mean of 12.18. Well below the gap and above the vibrations, the mean gives a refractive index of 3.490, and the birefringence is 1.318.", "Born charges in e, as means over directions: As1 +2.99 (principal values +0.55, +4.07 and +4.35), As2 +4.28 (principal values +1.17, +3.89 and +7.79), Se1 −2.60 (principal values −3.90, −3.30 and −0.60), Se2 −2.37 (principal values −4.10, −2.43 and −0.57), Se3 −2.30 (principal values −3.85, −2.47 and −0.58).", "Where the gap without exact exchange is narrow or closed, as it is here, HSE06's electronic permittivity can be far off.", "The remaining notes are on the crystal's structure and ground state.", "The crystal lies 34 meV per atom above another structure of this formula, a measured one (COD 9011471) in space group P2_1/c, whose strongest bonds, judged by their lengths, form layers.", "At its size, the gap in r²SCAN+rVV10 is typically 20 to 40% too narrow, by our tests, and can be under half the real one."]}, "run_times": {"this_property": ["HSE06 single point (20 atoms, 20 k-points): 71 s on 16 vCPUs (Intel Xeon).", "HSE06 DFPT permittivity and Born charges with their ground state (20 atoms, 20 k-points): 42 min on 32 vCPUs (Intel Xeon).", "r²SCAN DFPT permittivity and Born charges with their ground state, 2 runs (20 atoms): 9.0 min (20 k-points) and 22 min (48 k-points, 400-point k-mesh for the field's response in a reduced basis) on 16 vCPUs.", "r²SCAN DFPT permittivity and Born charges with their ground state (20 atoms, 180 k-points, further k-points of its own for the field's response): 6.8 min on 16 vCPUs (AMD EPYC).", "Together these used 33 vCPU-hours."]}}